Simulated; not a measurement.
{"formula": "Cu2CdGeTe2.5Se1.5", "space_group": "I-42m", "property": "random alloy", "of": {"alloy": "Cu2CdGe(Te1-xSex)4", "x": 0.375}, "method": {"name": "r²SCAN+rVV10 on a special quasirandom cell of 80 atoms, at 0 K and without the entropy of mixing; the gap is HSE06's without spin–orbit coupling, self-consistent on one k-point, plus what a dense mesh adds in the end members, and with degenerate band edges averaged", "program": "The DFT code, and icet 4.0 for the arrangement", "known_error": "In our tests on 80 compounds of Cu or Ag, HSE06 missed the measured gap by 0.35 eV on average, and was usually too narrow; in 15 alloys, mostly of tetrahedral semiconductors, its bowing was 0.2 eV off on average."}, "notes": ["The distances are means over each shared site's 4 nearest atoms.", "The formation energy is relative to fcc Cu, hcp Cd, diamond Ge, trigonal Se and trigonal Te.", "Coordinates of k are in the reciprocal axes of the conventional cell."], "structure": {"cell": {"a": 5.997, "c": 11.592}, "sites": [["Cu", "4d", 0, 0.5, 0.25], ["Cd", "2a", 0, 0, 0], ["Ge", "2b", 0, 0, 0.5], [{"Te": 0.625, "Se": 0.375}, "8i", 0.2343, 0.2343, 0.363]], "relaxed_in": "r²SCAN+rVV10", "starting_structure": "one between the relaxed Cu2CdGeTe4 and Cu2CdGeSe4, both begun in the structure of Cu2CdGeTe4, which is a calculated one from the Materials Project"}, "values": {"band_gap_eV": 0.72, "band_gap_with_spin_orbit_eV": 0.56, "gap_type": "direct", "valence_top_at": "Γ", "conduction_bottom_at": "Γ", "gaps_to_the_conduction_edge_at_other_points_eV": {"zone-boundary point k = (0.5, 0.5, 0)": 0.87}, "bowing_at_this_x_eV": 0.31, "bowing_with_spin_orbit_eV": 0.45, "end_members_gaps_in_this_structure_eV": {"Cu2CdGeTe4": 0.68, "Cu2CdGeSe4": 0.88}, "mixing_energy_meV_per_atom": 13.4, "interaction_parameter_eV_per_shared_site": 0.114, "formation_energy_eV_per_atom": -0.262, "density_g_per_cm3": 5.97, "volume_Å3_per_atom": 26.06, "volume_above_vegards_law_percent": 0.0, "mean_nearest_neighbour_distances_Å": {"Cu–Te": 2.55, "Cu–Se": 2.41, "Cd–Te": 2.81, "Cd–Se": 2.67, "Ge–Te": 2.61, "Ge–Se": 2.44}}, "ground_state": {"method": "r²SCAN+rVV10", "program": "dft", "energy_above_hull_meV_per_atom": 27}, "notes_on_the_results": {"notes": ["The gap with spin–orbit coupling is HSE06's, less the 0.16 eV that the coupling takes from r²SCAN+rVV10's gap in this cell.", "The bowing is of the gap at Γ, which is 0.74 eV in Cu2CdGeTe4 and 0.88 in Cu2CdGeSe4.", "Among measured and predicted phases the hull is of Cu3GeTe4 (I-42m), CdSe (P6_3mc), Cu5Ge2Se7 (C2) and GeTe (R-3m), and lies 14 meV per atom below the end members in this structure, from which the mixing energy is taken.", "The structure is the supercell's average, in Cu2CdGeTe4's symmetry, and the atoms lie up to 0.26 Å from its sites. A learned potential took the relaxation's first steps, and DFT finished it."]}, "run_times": {"this_property": ["r²SCAN+rVV10 single point, 6 runs (8 atoms): from 6 s (36 k-points, spin-polarised) to 19 s (200 k-points) on 4 vCPUs, summing to 72 s.", "r²SCAN+rVV10 relaxation (8 atoms, 75 k-points, 5 steps): 19 s on 4 vCPUs (Intel Xeon).", "r²SCAN+rVV10 single point with band energies, 4 runs (8 atoms, 5×5×5 k-mesh): from 13 s (bands at 7 k-points) to 24 s (bands at 70 k-points) on 4 vCPUs, summing to 72 s.", "r²SCAN+rVV10+SOC single point with band energies (8 atoms, 75 k-points, bands at 9 k-points): 59 s on 4 vCPUs (Intel Xeon Platinum 8488C).", "r²SCAN+rVV10+SOC single point with density of states (8 atoms, 75 k-points, 600-point k-mesh for the density of states): 3.8 min on 4 vCPUs (Intel Xeon 6975P-C).", "The learned potential PET-MAD, first guess at the structure, which DFT may not use (8 atoms): 10 s on 4 vCPUs (AMD EPYC).", "r²SCAN+rVV10 single point, 7 runs (8 atoms): from 17 s (75 k-points, spin-polarised, light settings) to 43 s (200 k-points) on 4 vCPUs (Intel Xeon), summing to 3.1 min.", "r²SCAN+rVV10 relaxation (8 atoms, 5×5×5 k-mesh, 5 steps): 44 s on 4 vCPUs (Intel Xeon).", "r²SCAN+rVV10 relaxation (80 atoms, 2×2×2 k-mesh, 5 steps): 5.9 min on 16 vCPUs (Intel Xeon).", "r²SCAN+rVV10 single point with band energies, 5 runs (8 atoms): from 8 s (10 k-points, bands at 2 k-points) to 38 s (147 k-points, bands at 70 k-points) on 4 vCPUs (Intel Xeon), summing to 92 s.", "r²SCAN+rVV10 single point with band energies (80 atoms, 1 k-point, bands at 2 k-points): 25 s on 16 vCPUs (Intel Xeon).", "The learned potential PET-MAD, relaxations of the shaken end members, with the choice of their supercell (80 atoms): 49 s on 4 vCPUs (AMD EPYC).", "HSE06 single point with band energies, 4 runs (8 atoms, bands at 2 k-points): from 12 s (10 k-points) to 33 s (75 k-points) on 16 vCPUs, summing to 74 s.", "icet and the learned potential PET-MAD, search for a special quasirandom structure, and its relaxation to start DFT from (80 atoms): 47 s on 4 vCPUs (AMD EPYC).", "r²SCAN+rVV10+SOC single point with band energies, 2 runs (8 atoms, 10 k-points, bands at 2 k-points): 20 to 25 s each on 4 vCPUs (Intel Xeon).", "r²SCAN+rVV10+SOC single point with band energies (80 atoms, 1 k-point, bands at 1 k-point): 2.0 min on 16 vCPUs (Intel Xeon).", "HSE06 single point with unfolded bands (80 atoms, 1 k-point, bands at 2 k-points): 46 min on 32 vCPUs (Intel Xeon).", "Together these used 28 vCPU-hours.", "Of these, the runs added for a random alloy's supercell (methods run: r²SCAN+rVV10, a learned potential, HSE06, r²SCAN+rVV10+SOC) used 28 vCPU-hours.", "A calculation may also rest on runs that weren't added for it.", "Its runs, timed or not, include those on its pure end members."]}}